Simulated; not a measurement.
{"formula": "MnCu2Al3", "space_group": "P4/mmm", "property": "electric field gradients and quadrupole couplings", "method": {"name": "r²SCAN", "program": "dft", "known_error": "In our tests on 74 crystals, none a known magnet or with a U, 83 quadrupole couplings lay typically 10% from the measured ones, but small ones can be far off, and in four salts with nearly degenerate d orbitals Fe's Mössbauer splittings were mostly 1.6 to 3 times too large."}, "notes": ["The gradients are for atoms at rest. Vzz is the tensor's principal value of largest size. A coupling is the size of eQVzz/h, for the isotope's tabulated quadrupole moment Q (Stone, IAEA, INDC(NDS)-0833, 2021). A site's number counts its element's sites in the structure's order.", "The gradients are those of the magnetic state, whose order, uneven filling of the orbitals or slight distortion can give a site a gradient or an asymmetry that the structure's symmetry forbids. Where it makes a site's atoms differ, the largest is given. An NQR line leaves out the hyperfine field of that order, which would split it.", "The remaining notes are on the crystal's structure and ground state.", "r²SCAN can give a metal moments that are too large, or that the real one lacks, and can choose the wrong order."], "caution": "Some of these results are doubtful; see the notes after them.", "values": {"sites": {"Mn": {"Vzz_1e21_V_per_m2": 4.59, "asymmetry": 0.0, "isotope": "55Mn", "quadrupole_coupling_size_MHz": 36.6, "highest_NQR_line_MHz": 11.0}, "Cu": {"Vzz_1e21_V_per_m2": 0.92, "asymmetry": 0.0, "Vzz_axis": "along c", "isotope": "63Cu", "quadrupole_coupling_size_MHz": 4.9, "highest_NQR_line_MHz": 2.45}, "Al1": {"Vzz_1e21_V_per_m2": 0.23, "asymmetry": 0.0, "isotope": "27Al", "quadrupole_coupling_size_MHz": 0.807, "highest_NQR_line_MHz": 0.242}, "Al2": {"Vzz_1e21_V_per_m2": 0.12, "asymmetry": 0.0, "isotope": "27Al", "quadrupole_coupling_size_MHz": 0.418, "highest_NQR_line_MHz": 0.126}}}, "structure": {"cell": {"a": 2.85, "c": 9.713}, "sites": [["Mn", "1a", 0, 0, 0], ["Cu", "2g", 0, 0, 0.3395], ["Al", "1d", 0.5, 0.5, 0.5], ["Al", "2h", 0.5, 0.5, 0.1736]], "relaxed_in": "r²SCAN", "starting_structure": "a calculated one from the Alexandria database"}, "ground_state": {"method": "r²SCAN", "program": "dft", "energy_above_hull_meV_per_atom": 18, "magnetic_order": "ferromagnetic", "kind_of_order_is_decided_in_this_method": false}, "notes_on_the_results": {"notes": ["By Löwdin's projections, Cu's d orbitals hold 9.71 electrons, and dxy + dx²−y² − (dxz + dyz)/2 − dz² is +0.01, with z along the axis of Vzz. These counts move charge from anions to cations, so they compare only between sites with like neighbours, and to about 0.03 electron. A positive imbalance makes Vzz more positive, but uneven p orbitals, which aren't counted, often outweigh it.", "At Mn, Al1 and Al2, a coarser mesh of k-points may change the gradient by up to a quarter, or by 0.04 × 10²¹ V/m² where it is small.", "The remaining notes are on the crystal's structure and ground state.", "The magnetic order is undecided, since the lowest states are too close to rank with confidence."]}, "run_times": {"this_property": ["r²SCAN single point with electric field gradients, 2 runs (6 atoms, spin-polarised): 24 s (2,312 k-points) and 42 s (4,800 k-points) on 16 vCPUs (AMD EPYC).", "r²SCAN single point (6 atoms, 1,152 k-points, spin-polarised): 51 s on 4 vCPUs (AMD EPYC).", "Together these used 21 vCPU-minutes."]}}